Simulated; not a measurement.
{"formula": "CdHfTeO6", "space_group": "P-31c", "property": "effective masses", "method": {"name": "r²SCAN without spin–orbit coupling or phonons, as the bare bands' conductivity masses, averaged over each edge's carriers at 300 K", "program": "The DFT code and BoltzTraP2 26.3.1", "known_error": "In our tests against HSE06 with spin–orbit coupling, r²SCAN's mean masses were 8% off for the electrons of 12 semiconductors and 13% off for the holes of nine, which were mostly too light."}, "notes": ["A carrier's mass is the harmonic mean over directions.", "The distance to the next band is the least at one k-point, among the states within 0.1 eV of the edge.", "The remaining notes are on the crystal's structure and ground state.", "The gap in r²SCAN is typically 20 to 30% too narrow, by our tests."], "values": {"electron_mass_mₑ": 0.4, "electron_masses_by_direction_mₑ": {"in the ab plane": 0.36, "along c": 0.5}, "electron_density_of_states_mass_mₑ": 0.39, "effective_density_of_conduction_states_at_300_K_per_cm3": 6.2e+18, "conduction_bottom_at": "Γ", "distance_to_the_next_conduction_band_eV": 0.74, "hole_mass_mₑ": 2.8, "hole_masses_by_direction_mₑ": {"in the ab plane": 2.5, "along c": 3.4}, "hole_density_of_states_mass_mₑ": 5.2, "effective_density_of_valence_states_at_300_K_per_cm3": 3e+20, "valence_top_at": "M", "distance_to_the_next_valence_band_eV": 0.04}, "structure": {"cell": {"a": 5.35, "c": 9.468}, "sites": [["Cd", "2b", 0, 0, 0], ["Hf", "2c", "1/3", "2/3", 0.25], ["Te", "2d", "2/3", "1/3", 0.25], ["O", "12i", 0.0221, 0.3765, 0.6377]], "relaxed_in": "r²SCAN", "starting_structure": "a calculated one from the Alexandria database"}, "ground_state": {"method": "r²SCAN", "program": "dft", "energy_above_hull_meV_per_atom": 45, "magnetic_order": "none"}, "notes_on_the_results": {"notes": ["The remaining notes are on the crystal's structure and ground state.", "The crystal lies 45 meV per atom above another structure of this formula, one from our own calculations in space group P321."]}, "run_times": {"this_property": ["r²SCAN single point with band energies (18 atoms, 48 k-points, bands at 40 k-points): 22 s on 4 vCPUs (Intel Xeon).", "r²SCAN single point with band energies, 4 runs (18 atoms, 48 k-points): from 9 s (bands at 58 k-points) to 56 s (bands at 320 k-points) on 16 vCPUs (Intel Xeon), summing to 2.3 min.", "BoltzTraP2, band interpolation and Boltzmann transport (18 atoms, 6 bands, 259 irreducible k-points): 6 s on 4 vCPUs (AMD EPYC).", "Together these used 39 vCPU-minutes."]}}